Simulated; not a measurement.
{"formula": "BaInGa2Sn", "space_group": "Imm2", "property": "relaxed structure and formation energy", "method": {"name": "r²SCAN", "program": "dft", "known_error": "On alloys and other crystals with few anions or none in our tests, it missed measured formation enthalpies by 0.05 eV per atom and volumes by 1.5% on average. Its competing phases and elements may have used any of our builds. Put on one zero, their energies agreed within 0.13 meV per atom in nine of ten, but about one magnetic run in fifty ended in another state."}, "notes": ["A learned potential took the relaxation's first steps, and DFT finished it. No distortion of lower symmetry was looked for, except any that an order of spins or orbitals brings, so the crystal may be unstable against one.", "The values with spin–orbit coupling rest on a further run, with no atom moved. All the others leave it out.", "The hull is built from a list of measured and predicted phases of these elements, in the same method. Most of those were relaxed by a learned potential and then loosely by DFT, which in a few left the potential's cell as it was.", "The states at the Fermi level are averaged over about 0.1 eV.", "A label such as Ga1 counts that element's sites, in the structure's order.", "Our list of phases has no other structure of this formula, so none was compared.", "r²SCAN puts grey tin, the reference for Sn, about 0.1 eV per atom too far below white tin, the metal (against the real difference in Mehl et al., arXiv:2010.07168). So a metal's formation energy can be about 0.1 eV too high for each Sn atom, as our fit to measured intermetallics also finds, with a wide scatter. That changes its energy above the hull only where elemental Sn is a competing phase."], "values": {"formation_energy_eV_per_atom": -0.45, "energy_above_hull_meV_per_atom": 37, "cohesive_energy_eV_per_atom": 3.13, "band_gap_eV": 0.0, "states_at_fermi_level_per_eV_per_atom": 0.23, "unenhanced_sommerfeld_coefficient_mJ_per_K2_per_mol_of_atoms": 0.53, "density_g_per_cm3": 6.29, "volume_Å3_per_atom": 26.96, "magnetic_order": "none", "formation_energy_with_spin_orbit_eV_per_atom": -0.452, "band_gap_with_spin_orbit_eV": 0.0, "states_at_fermi_level_with_spin_orbit_per_eV_per_atom": 0.23, "dimensions_of_bonding": 3, "is_polar": true, "nearest_neighbours_Å": {"Ga–Sn": 2.73, "Ga–Ga": 2.75, "In–Ga": 2.75, "Ba–In": 3.63}, "neighbours": {"Ba": "4 In (2 at 3.63 and 2 at 3.75 Å), 9 Ga at 3.66 to 3.96 Å and 4 Sn at 3.73 Å [1 more Sn at 4.22 Å]", "In": "2 Ga at 2.75 Å, 2 Sn at 2.93 Å and 4 Ba (2 at 3.63 and 2 at 3.75 Å) [4 more Ga at 3.52 Å]", "Ga1": "1 Sn at 2.73 Å, 2 Ga at 2.75 Å, 2 In at 2.75 Å and 5 Ba (4 at 3.82 and 1 at 3.96 Å)", "Ga2": "2 Ga at 2.75 Å, 2 Sn at 2.93 Å, 4 In at 3.52 Å and 4 Ba (2 at 3.66 and 2 at 3.72 Å)", "Sn": "3 Ga (1 at 2.73 and 2 at 2.93 Å), 2 In at 2.93 Å and 4 Ba at 3.73 Å [1 more Ba at 4.22 Å]"}, "lowest_mixture_of_other_formulas": [{"formula": "BaGa4", "space_group": "I4/mmm", "share_of_atoms": 0.5, "formation_energy_eV_per_atom": -0.509, "structure_is_from": "the Materials Project"}, {"formula": "BaIn4", "space_group": "I4/mmm", "share_of_atoms": 0.25, "formation_energy_eV_per_atom": -0.513, "structure_is_from": "the Materials Project"}, {"formula": "BaSn2", "space_group": "P-3m1", "share_of_atoms": 0.15, "formation_energy_eV_per_atom": -0.696, "structure_is_from": "the Materials Project"}, {"formula": "Sn", "share_of_atoms": 0.1}], "energy_above_that_mixture_meV_per_atom": 37}, "structure": {"cell": {"a": 4.956, "b": 4.988, "c": 10.906}, "sites": [["Ba", "2a", 0, 0, 0], ["In", "2b", 0, 0.5, 0.2566], ["Ga", "2a", 0, 0, 0.3634], ["Ga", "2b", 0, 0.5, 0.7545], ["Sn", "2a", 0, 0, 0.6135]], "relaxed_in": "r²SCAN", "before_relaxation": {"source": "a calculated one from the Alexandria database", "space_group": "Imm2", "cell": {"a": 4.822, "b": 5.196, "c": 11.131}, "sites": [["Ba", "2a", 0, 0, 0], ["In", "2b", 0, 0.5, 0.2579], ["Ga", "2a", 0, 0, 0.3564], ["Ga", "2b", 0, 0.5, 0.7412], ["Sn", "2a", 0, 0, 0.6048]]}}, "notes_on_the_results": {"notes": ["The formation energy is relative to bcc Ba, tetragonal In, α-Ga and grey Sn.", "No moments survive from a start with parallel spins."]}, "run_times": {"relaxation_and_ground_state": ["The learned potential PET-MAD, first guess at the structure, which DFT may not use (5 atoms): 18 s on 4 vCPUs (AMD EPYC).", "r²SCAN single point, 4 runs (5 atoms): from 7 s (245 k-points, light settings) to 19 s (600 k-points) on 4 vCPUs (AMD EPYC), summing to 48 s.", "r²SCAN relaxation (5 atoms, 288 k-points, 6 steps): 25 s on 4 vCPUs (AMD EPYC).", "r²SCAN relaxation (5 atoms, 600 k-points, 4 steps): 12 s on 16 vCPUs (AMD EPYC).", "r²SCAN single point with band energies (5 atoms, 320 k-points, bands at 258 k-points): 36 s on 4 vCPUs (AMD EPYC).", "r²SCAN single point with density of states (5 atoms, 128 k-points, 1,024-point k-mesh for the density of states): 19 s on 4 vCPUs (AMD EPYC).", "r²SCAN+SOC single point with density of states (5 atoms, 128 k-points, 1,024-point k-mesh for the density of states): 26 s on 16 vCPUs (AMD EPYC).", "Together these used 20 vCPU-minutes."]}}